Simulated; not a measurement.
{"formula": "AgPS4", "space_group": "P-1", "property": "orbital make-up of the electronic states", "method": {"name": "r²SCAN+rVV10, with Löwdin's projections of the states", "program": "our DFT code", "known_error": "In our tests on 61 crystals, our DFT code and VASP agreed within 0.05 eV on a centre and 1 point on a share nine times in ten, but another choice of orbitals often changes a share by 10 to 60% of itself, and typically moves a centre by 0.1 eV, or by 0.3 for an early metal's d and 0.7 for a metal's p."}, "notes": ["Our DFT code projects the states on free atoms' orbitals, made orthogonal by Löwdin's method, and our own script averages over energy, so counts and shares are approximate.", "A shell's centre is the mean energy of the middle 80% of its filled states, over all its element's atoms, and its marks are the means around their 10% and 90% points. Its count includes its share of the bonds, so a formally empty shell has one too.", "Energies are from the valence-band top, and states are counted down to −12 eV, or −17 for P 3p and S 3p. A shell may have gaps between its marks, so its centre is a mean and needn't be a level. Weight in a distant band can pull a mark far out, and the centre too.", "The shares of the highest filled and the lowest empty state are means over any states that are degenerate with them. Those within 0.3 eV can differ, since a flatter band nearby can outweigh that state.", "The rest of the states lies in shells that aren't named, such as most elements' outer s, or in no orbital, as between the atoms. Most metals' empty p shells aren't projected on, so their neighbours' counts and shares take in part of that weight.", "The remaining notes are on the crystal's structure and ground state.", "r²SCAN+rVV10 puts Cu's and Ag's filled d levels too high, so such a compound's gap is typically 0.6 to 1.1 eV too narrow, and can close."], "caution": "The crystal's structure or ground state is in some doubt; see the notes after the results.", "structure": {"cell": {"a": 5.799, "b": 6.93, "c": 7.832, "alpha": 80.51, "beta": 91.74, "gamma": 81.06}, "sites": [["Ag", "1a", 0, 0, 0], ["Ag", "1h", 0.5, 0.5, 0.5], ["P", "2i", 0.212, 0.7378, 0.7413], ["S", "2i", 0.098, 0.257, 0.1438], ["S", "2i", 0.1843, 0.768, 0.4775], ["S", "2i", 0.332, 0.9678, 0.8293], ["S", "2i", 0.4333, 0.472, 0.8]], "relaxed_in": "r²SCAN+rVV10", "starting_structure": "a calculated one from the Alexandria database"}, "values": {"filled_shells": {"Ag 4d": {"electrons_per_atom": 9.4, "centre_eV": -4.84, "lower_mark_eV": -6.3, "upper_mark_eV": -3.2}, "P 3p": {"electrons_per_atom": 2.8, "centre_eV": null, "lower_mark_eV": null, "upper_mark_eV": -3.7}, "S 3p": {"electrons_per_atom": 4.5, "centre_eV": -2.71, "lower_mark_eV": -6.3, "upper_mark_eV": -0.7}}, "shares_within_0.3_eV_of_the_valence_band_top_percent": {"S 3p": 95, "Ag 4d": 4, "the rest": 1}, "shares_within_0.3_eV_of_the_conduction_band_bottom_percent": {"S 3p": 76, "Ag 4d": 18, "P 3p": 1, "the rest": 4}, "shares_of_the_highest_filled_state_percent": {"S 3p": 94, "Ag 4d": 5, "the rest": 1}, "shares_of_the_lowest_empty_state_percent": {"S 3p": 77, "Ag 4d": 19, "the rest": 4}}, "ground_state": {"method": "r²SCAN+rVV10", "program": "our DFT code", "energy_above_hull_meV_per_atom": 89, "magnetic_order": "none"}, "notes_on_the_results": {"notes": ["Part of P 3p lies far down, among the s bands, which pull its lower mark down to −13.5 eV, and can pull its centre too, which comes out at −7.96 eV, so neither is given as a value.", "The remaining notes are on the crystal's structure and ground state.", "The crystal's relaxation moved far from the starting structure."]}, "run_times": {"this_property": ["Our DFT code, r²SCAN+rVV10 single point with density of states (12 atoms, 100 k-points, 720-point k-mesh for the density of states): 39 s on 16 vCPUs (AMD EPYC)."]}}